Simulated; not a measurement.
{"formula": "Y2Ni5Pt5", "space_group": "Pmmm", "property": "plasma frequency and Fermi velocity", "method": {"name": "r²SCAN", "program": "The DFT code and BoltzTraP2 26.3.1", "known_error": "In our tests on 28 metals, its plasma frequencies missed the measured ones by 13% in the median and were mostly too high, most of all in the magnets Fe and FeSn, at 1.7 and 2.6 times the measured."}, "notes": ["BoltzTraP2 interpolated the bands from 1270 irreducible k-points. The sums over the Fermi surface are at 300 K, without spin–orbit coupling. The plasma frequency is Drude's, unscreened. All electrons are taken to have one mean free path λ, which isn't calculated. Correlations that make electrons heavier are left out.", "These are the figures of the magnetic order that is given, and can change much with that order.", "The remaining notes are on the crystal's structure and ground state.", "r²SCAN can give a metal moments that are too large, or that the real one lacks, and can choose the wrong order."], "structure": {"cell": {"a": 4.233, "b": 4.99, "c": 8.954}, "sites": [["Y", "1a", 0, 0, 0], ["Y", "1g", 0, 0.5, 0.5], ["Ni", "1d", 0.5, 0, 0.5], ["Ni", "4v", 0.5, 0.2495, 0.2589], ["Pt", "1f", 0.5, 0.5, 0], ["Pt", "2q", 0, 0, 0.3347], ["Pt", "2r", 0, 0.5, 0.18]], "relaxed_in": "r²SCAN", "starting_structure": "a calculated one from the Alexandria database"}, "values": {"plasma_frequency_eV": 4.32, "rms_fermi_velocity_1e5_m_per_s": 4.07, "resistivity_times_mean_free_path_1e-16_ohm_m2": 12.4, "lowest_plasma_frequency_eV": 3.72, "highest_plasma_frequency_eV": 5.06, "resistivity_times_mean_free_path_along_best_axis_1e-16_ohm_m2": 9.27, "resistivity_times_mean_free_path_along_worst_axis_1e-16_ohm_m2": 16.2, "spin_polarisation_of_current_percent": 16}, "ground_state": {"method": "r²SCAN", "program": "dft", "energy_above_hull_meV_per_atom": 53, "magnetic_order": "ferromagnetic"}, "notes_on_the_results": {"notes": ["The plasma frequency is 5.06 eV along a, 4.05 along b and 3.72 along c, with a root mean square of 4.32.", "The resistivity times λ is 9.27 × 10⁻¹⁶ Ω m² along a, 13.9 along b and 16.2 along c, with a harmonic mean of 12.4.", "The mean plasma frequency is 3.29 eV for the majority spin and 2.80 eV for the minority spin, which add in squares. In these sums the two spins have 0.21 and 0.47 states per eV and atom, with root-mean-square velocities of 5.57 and 3.18 × 10⁵ m/s. With one relaxation time, the current's spin polarisation is 16%, in favour of the majority spin."]}, "run_times": {"this_property": ["r²SCAN single point with band energies, 11 runs (12 atoms, 448 k-points, spin-polarised): from 19 s (bands at 238 k-points) to 2.2 min (bands at 320 k-points) on 16 vCPUs, summing to 13 min.", "BoltzTraP2, band interpolation and Boltzmann transport, 4 runs (12 atoms, 20 bands): from 11 s (476 irreducible k-points) to 28 s (1,270 irreducible k-points) on 4 vCPUs (AMD EPYC), summing to 68 s.", "Together these used 3.6 vCPU-hours."]}}